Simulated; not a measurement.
{"material": "amorphous Al₀.₉Ga₀.₁O₁.₀₉N₀.₂₇ on GaN", "family": "amorphous insulators on GaN and silicon carbide", "design": {"channel": "GaN", "host": "Al", "guest": "Ga", "share": 0.1, "nitrogen": 0.2}, "what": "one cell of amorphous Al₀.₉Ga₀.₁O₁.₀₉N₀.₂₇", "formula": "Al47Ga5N14O57", "method": "Quenched from the melt with the learned potential PET-MAD, which also gave the vibrations, and relaxed with its cell in r²SCAN (our DFT code). The gap with vibrations is from one snapshot, so its difference from the gap at rest is noisy. A gap is at Γ. It passes over one filled level for every 20 anions, and up to as many empty ones that are spread over fewer than ten atoms. The optical permittivity is from r²SCAN in VASP.", "check_against_measurements": {"summary": "Barriers for holes were compared with 18 photoemission values from three groups, mostly of simple oxides on GaN. A change of insulator within one group's values was 0.63 eV off, against 1.03 eV for predicting no change, but among the metal oxides alone it was hardly better than predicting no change. Barriers for electrons failed the same check (1.6 eV off, no better than no change), and oxynitrides, the interface's own dipole and the other properties are unchecked.", "properties": {"barrier for holes": {"bar": "missed, with an error in a change of 0.63 eV, where 0.5 was allowed and predicting no change gives 1.03", "least_change_taken_as_resolved": "0.65 eV"}}, "failed": {"barrier for electrons": "an error in a change of 1.63 eV, against a bar of 0.50 and 1.60 for predicting no change"}}, "known_limit": "Against 12 measured cases on GaN and SiC, ten of this method's conduction edges were within about 0.8 eV, as often high as low. MgO's was about 3 eV too low, and that of an oxide of Al and Ti 1.5 eV too high. So a change in the barrier for electrons between insulators was no better than predicting none.", "caveats": ["By our own rule, a cell is partly crystallised if its cations' strongest Bragg peak is over half a perfect crystal's. Glassy ones have 0.15 to 0.4 of it, and some lie between.", "The hybrid's gaps of these glasses can miss those of real films by about 2 eV either way. Silica's is 9.9 eV against a measured 8.9 (Afanas'ev and Stesmans, 2000), and MgO's barriers on GaN are 2.3 eV for holes and 0.1 for electrons, against a measured 1.2 and 2.8 (Supardan and colleagues, 2019)."], "quench_ps": 13.8, "partly_crystallised": false, "gap_ev": {"r2scan": 3.502, "hse06": 4.419, "dielectric_dependent_pbe0": 5.921, "dielectric_dependent_pbe0_with_vibrations": 5.675}, "cations": {"Al": {"anions_around": 4.191, "median_bond_angstrom": 1.813}, "Ga": {"anions_around": 4.0, "median_bond_angstrom": 1.917}}, "largest_force_left_ev_angstrom": 0.056, "structure_from_learned_potential": {"lattice_angstrom": [[11.396, 0.0, 0.0], [0.0, 11.396, 0.0], [0.0, 0.0, 11.396]], "sites_fractional": [["O", 0.3777, 0.7056, 0.8341], ["Ga", 0.344, 0.8022, 0.2242], ["O", 0.9258, 0.4455, 0.527], ["Al", 0.3994, 0.1546, 0.6181], ["Al", 0.7522, 0.3413, 0.0742], ["Al", 0.7315, 0.2825, 0.3251], ["Al", 0.1606, 0.6773, 0.8138], ["O", 0.2539, 0.9757, 0.8536], ["N", 0.8182, 0.7859, 0.6528], ["O", 0.0395, 0.7787, 0.5244], ["Al", 0.3764, 0.5653, 0.9077], ["Al", 0.8147, 0.8356, 0.0702], ["Al", 0.6792, 0.7256, 0.5917], ["Al", 0.4337, 0.6465, 0.6957], ["O", 0.4063, 0.3097, 0.6239], ["O", 0.241, 0.1048, 0.2649], ["Al", 0.4524, 0.3623, 0.7649], ["O", 0.8752, 0.5266, 0.3034], ["Al", 0.2949, 0.0142, 0.3845], ["O", 0.2102, 0.5694, 0.9122], ["O", 0.0241, 0.2156, 0.5777], ["Al", 0.9488, 0.1849, 0.4425], ["Al", 0.6972, 0.0002, 0.1903], ["Ga", 0.5473, 0.1318, 0.4107], ["Al", 0.8589, 0.7272, 0.7985], ["Al", 0.11, 0.4931, 0.0131], ["Al", 0.8855, 0.7682, 0.5042], ["Al", 0.1264, 0.64, 0.2249], ["O", 0.5526, 0.5263, 0.2024], ["O", 0.7772, 0.6517, 0.4825], ["O", 0.5712, 0.1483, 0.573], ["O", 0.4823, 0.0487, 0.1136], ["Al", 0.7638, 0.0137, 0.4309], ["O", 0.7917, 0.0415, 0.5773], ["O", 0.4792, 0.7729, 0.1333], ["N", 0.86, 0.9677, 0.1715], ["O", 0.8293, 0.3344, 0.2103], ["Al", 0.1436, 0.8706, 0.108], ["O", 0.3878, 0.2391, 0.1299], ["O", 0.3641, 0.2786, 0.8634], ["N", 0.6784, 0.0036, 0.7702], ["O", 0.7223, 0.7308, 0.2386], ["Al", 0.3351, 0.8571, 0.8155], ["Al", 0.8455, 0.5704, 0.9854], ["Al", 0.3303, 0.4088, 0.5365], ["Al", 0.8142, 0.5041, 0.4466], ["O", 0.505, 0.7115, 0.3503], ["Al", 0.9599, 0.9531, 0.293], ["O", 0.3875, 0.5069, 0.7507], ["O", 0.7286, 0.491, 0.0431], ["O", 0.0236, 0.1662, 0.1295], ["O", 0.0321, 0.1973, 0.8395], ["O", 0.5409, 0.5811, 0.9348], ["O", 0.9734, 0.5012, 0.9568], ["Al", 0.3065, 0.1195, 0.8359], ["O", 0.2264, 0.9037, 0.4767], ["Al", 0.8681, 0.1215, 0.0894], ["Al", 0.5545, 0.4744, 0.0516], ["Al", 0.58, 0.6783, 0.2182], ["O", 0.597, 0.3228, 0.0599], ["O", 0.7794, 0.603, 0.8445], ["O", 0.6931, 0.416, 0.4076], ["N", 0.4114, 0.4791, 0.4238], ["O", 0.8666, 0.8914, 0.4071], ["O", 0.102, 0.8938, 0.2636], ["Al", 0.8635, 0.666, 0.2424], ["O", 0.0275, 0.0727, 0.3671], ["O", 0.3818, 0.108, 0.4693], ["O", 0.4719, 0.9044, 0.8969], ["N", 0.6678, 0.9122, 0.0548], ["O", 0.7927, 0.2261, 0.7355], ["O", 0.709, 0.1476, 0.1365], ["Al", 0.5425, 0.2025, 0.1441], ["O", 0.2491, 0.1429, 0.9942], ["N", 0.8392, 0.8473, 0.9046], ["O", 0.1617, 0.7183, 0.0993], ["Al", 0.7342, 0.9695, 0.9155], ["Al", 0.636, 0.5445, 0.8157], ["O", 0.058, 0.9385, 0.0082], ["O", 0.291, 0.9231, 0.1198], ["Al", 0.9658, 0.4093, 0.254], ["O", 0.236, 0.143, 0.6905], ["O", 0.1854, 0.4252, 0.5542], ["N", 0.0178, 0.7398, 0.8057], ["O", 0.0781, 0.5001, 0.1752], ["Ga", 0.8298, 0.9453, 0.6989], ["Al", 0.543, 0.8625, 0.3914], ["Al", 0.6977, 0.1337, 0.6644], ["O", 0.8624, 0.274, 0.9959], ["Al", 0.8733, 0.2069, 0.858], ["Al", 0.0672, 0.8304, 0.6731], ["Al", 0.0988, 0.1746, 0.2709], ["Al", 0.3801, 0.6329, 0.4091], ["N", 0.25, 0.6963, 0.325], ["O", 0.848, 0.0735, 0.9393], ["N", 0.04, 0.3045, 0.3543], ["Al", 0.9941, 0.8982, 0.8794], ["Al", 0.0791, 0.1271, 0.6991], ["O", 0.3775, 0.691, 0.5552], ["N", 0.6286, 0.9917, 0.3414], ["Al", 0.3263, 0.087, 0.1248], ["N", 0.0023, 0.975, 0.7245], ["N", 0.2168, 0.7847, 0.707], ["O", 0.5966, 0.4006, 0.7891], ["Ga", 0.0984, 0.2062, 0.9885], ["O", 0.4227, 0.8868, 0.678], ["Al", 0.5243, 0.9704, 0.7647], ["Al", 0.3255, 0.315, 0.0104], ["O", 0.8773, 0.6893, 0.0871], ["O", 0.6026, 0.8363, 0.5267], ["Ga", 0.5345, 0.4179, 0.3401], ["Al", 0.1286, 0.7976, 0.3914], ["O", 0.5911, 0.6403, 0.6908], ["O", 0.4463, 0.103, 0.7577], ["Al", 0.5102, 0.9047, 0.0457], ["Al", 0.3099, 0.8294, 0.588], ["Al", 0.0539, 0.3659, 0.5148], ["O", 0.1707, 0.3507, 0.015], ["N", 0.5677, 0.2558, 0.3009], ["O", 0.4021, 0.9122, 0.3369], ["O", 0.0052, 0.7054, 0.3076], ["O", 0.3916, 0.4573, 0.0212], ["N", 0.8033, 0.1633, 0.3919]]}, "structure_after_r2scan": {"lattice_angstrom": [[11.28, -0.119, -0.022], [-0.119, 11.61, 0.165], [-0.022, 0.165, 11.329]], "sites_fractional": [["O", 0.3824, 0.7031, 0.8305], ["Ga", 0.3369, 0.8015, 0.2225], ["O", 0.9287, 0.4413, 0.5238], ["Al", 0.3998, 0.1547, 0.6187], ["Al", 0.7563, 0.3416, 0.071], ["Al", 0.7316, 0.2858, 0.3267], ["Al", 0.1571, 0.6792, 0.8206], ["O", 0.2555, 0.9689, 0.8551], ["N", 0.816, 0.7867, 0.6528], ["O", 0.0375, 0.7772, 0.5277], ["Al", 0.3791, 0.5649, 0.9086], ["Al", 0.8042, 0.8316, 0.0772], ["Al", 0.6785, 0.7223, 0.59], ["Al", 0.4333, 0.6413, 0.6956], ["O", 0.41, 0.3084, 0.6242], ["O", 0.2398, 0.1041, 0.2646], ["Al", 0.4542, 0.362, 0.7659], ["O", 0.8764, 0.5263, 0.3021], ["Al", 0.2932, 0.0117, 0.3848], ["O", 0.2117, 0.573, 0.92], ["O", 0.0237, 0.2124, 0.5764], ["Al", 0.9476, 0.1824, 0.4416], ["Al", 0.692, 0.0029, 0.1877], ["Ga", 0.5466, 0.1319, 0.4093], ["Al", 0.8552, 0.7321, 0.8019], ["Al", 0.1133, 0.4865, 0.0159], ["Al", 0.8836, 0.7704, 0.5049], ["Al", 0.1296, 0.6424, 0.2262], ["O", 0.5536, 0.531, 0.2011], ["O", 0.7795, 0.6499, 0.4831], ["O", 0.5708, 0.1462, 0.5721], ["O", 0.4827, 0.0528, 0.1113], ["Al", 0.7628, 0.0141, 0.4289], ["O", 0.7947, 0.0412, 0.5752], ["O", 0.4729, 0.7747, 0.1319], ["N", 0.8556, 0.9693, 0.1717], ["O", 0.8308, 0.3374, 0.2097], ["Al", 0.1437, 0.8774, 0.1094], ["O", 0.3867, 0.2372, 0.1287], ["O", 0.3665, 0.2756, 0.8643], ["N", 0.6793, 0.0026, 0.7673], ["O", 0.7259, 0.733, 0.2232], ["Al", 0.336, 0.8538, 0.8138], ["Al", 0.8513, 0.5716, 0.9861], ["Al", 0.3331, 0.4063, 0.5359], ["Al", 0.8159, 0.5045, 0.4477], ["O", 0.5079, 0.7138, 0.3489], ["Al", 0.9591, 0.9551, 0.2922], ["O", 0.3871, 0.5035, 0.754], ["O", 0.733, 0.4901, 0.0432], ["O", 0.0222, 0.1657, 0.129], ["O", 0.0314, 0.1963, 0.8363], ["O", 0.5451, 0.5817, 0.9353], ["O", 0.9755, 0.4981, 0.9604], ["Al", 0.3053, 0.1135, 0.8378], ["O", 0.2236, 0.901, 0.4779], ["Al", 0.8661, 0.1201, 0.0873], ["Al", 0.5591, 0.4752, 0.0532], ["Al", 0.577, 0.6821, 0.214], ["O", 0.5985, 0.3259, 0.0599], ["O", 0.7827, 0.6038, 0.8452], ["O", 0.6945, 0.4153, 0.4078], ["N", 0.4156, 0.4829, 0.4255], ["O", 0.8647, 0.8931, 0.4082], ["O", 0.1004, 0.8948, 0.2659], ["Al", 0.8661, 0.6636, 0.2391], ["O", 0.0247, 0.0738, 0.3662], ["O", 0.3788, 0.1066, 0.4699], ["O", 0.4718, 0.9022, 0.8952], ["N", 0.6624, 0.9144, 0.056], ["O", 0.7911, 0.2274, 0.7307], ["O", 0.7081, 0.1492, 0.1343], ["Al", 0.5435, 0.2045, 0.1434], ["O", 0.2455, 0.1389, 0.9919], ["N", 0.8332, 0.848, 0.9074], ["O", 0.1751, 0.7303, 0.1067], ["Al", 0.7319, 0.9688, 0.916], ["Al", 0.6389, 0.5444, 0.8169], ["O", 0.0538, 0.942, 0.0108], ["O", 0.2924, 0.9298, 0.1212], ["Al", 0.9674, 0.4111, 0.256], ["O", 0.2356, 0.1413, 0.6921], ["O", 0.1875, 0.4197, 0.5544], ["N", 0.0157, 0.7445, 0.8135], ["O", 0.0841, 0.5033, 0.1766], ["Ga", 0.8278, 0.9429, 0.6979], ["Al", 0.54, 0.8633, 0.391], ["Al", 0.701, 0.1317, 0.6598], ["O", 0.8625, 0.2724, 0.992], ["Al", 0.8713, 0.2068, 0.8549], ["Al", 0.0669, 0.8329, 0.676], ["Al", 0.0993, 0.1767, 0.2703], ["Al", 0.3818, 0.6338, 0.4111], ["N", 0.2489, 0.6964, 0.3316], ["O", 0.8449, 0.0747, 0.9377], ["N", 0.0423, 0.3029, 0.3528], ["Al", 0.9918, 0.8979, 0.8827], ["Al", 0.0775, 0.1246, 0.6994], ["O", 0.3775, 0.6918, 0.5566], ["N", 0.6247, 0.994, 0.3406], ["Al", 0.3256, 0.0884, 0.1249], ["N", 0.0019, 0.9738, 0.7251], ["N", 0.2162, 0.7827, 0.7092], ["O", 0.5993, 0.4035, 0.7912], ["Ga", 0.0973, 0.205, 0.986], ["O", 0.4211, 0.8932, 0.6737], ["Al", 0.5229, 0.973, 0.7624], ["Al", 0.3279, 0.3147, 0.0084], ["O", 0.8836, 0.6892, 0.0841], ["O", 0.6044, 0.8329, 0.5246], ["Ga", 0.5356, 0.4193, 0.3402], ["Al", 0.1268, 0.7945, 0.3933], ["O", 0.5914, 0.6357, 0.6894], ["O", 0.4468, 0.1032, 0.7607], ["Al", 0.5031, 0.9092, 0.0461], ["Al", 0.3104, 0.827, 0.5877], ["Al", 0.0549, 0.3611, 0.5132], ["O", 0.1716, 0.3471, 0.0152], ["N", 0.5664, 0.2589, 0.3004], ["O", 0.3981, 0.9102, 0.3373], ["O", 0.0065, 0.7039, 0.307], ["O", 0.3942, 0.4545, 0.0207], ["N", 0.7994, 0.1644, 0.3914]]}, "run_times": ["r²SCAN and HSE06 on the channel's crystal in our DFT code (4 atoms): 11 s on 16 vCPUs (Intel Xeon).", "melt, quench and vibrations of the glass with PET-MAD, 6 runs (123 atoms): 2,858 to 3,251 s each on 4 vCPUs (AMD EPYC).", "r²SCAN relaxation of the glass in our DFT code, 6 runs (123 atoms): 129 to 983 s each on 16 vCPUs (Intel Xeon).", "levels of the glass in our DFT code, once with HSE06 and twice with dielectric-dependent PBE0, 6 runs (123 atoms): 217 to 362 s each on 16 vCPUs (Intel Xeon).", "melt and quench of the insulator on the channel with PET-MAD, 10 runs (311 atoms): 717 to 1,972 s each on 16 vCPUs (AMD EPYC, Intel Xeon).", "r²SCAN relaxation of the stack in our DFT code, 10 runs (401 atoms): 360 to 924 s each on 16 vCPUs (Intel Xeon)."]}